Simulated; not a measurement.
{"formula": "SrYCuTe2Se", "space_group": "Cmcm", "property": "Seebeck coefficient against doping and temperature", "of": {"carriers": "electrons"}, "method": {"name": "Boltzmann equation at a constant relaxation time, on HSE06's bands with spin–orbit coupling, as our own script fitted them to its levels and r²SCAN's", "program": "The DFT code and BoltzTraP2 26.3.1", "known_error": "In our tests on 16 doped crystals with gaps under 1 eV in r²SCAN, it missed 66 measured coefficients by 20 μV/K in the median, and nine in ten by under 70. Our checks add no k-points between the lines that a note describes, so a value can occasionally be off by several times what they show, above all where many bands cross near an edge, as in a supercell."}, "notes": ["Each mass is that of one parabolic band with as many electrons and the same conductivity or Seebeck coefficient.", "The values without an axis are for grains of all orientations side by side.", "While one sign of carrier conducts, the coefficient depends on how the relaxation time changes with energy, and not on its length. The second set of values has scattering in proportion to the density of states, which in doped crystals missed measurements by more, nearly always falling short, and sometimes had the wrong sign.", "The highest power factor is sought among the dopings of 10¹⁷ to 10²¹ per cm³ that give the coefficient the carriers' own sign, and leave the Fermi level within 0.5 eV of the gap.", "Doping only moves the Fermi level in the static crystal's bands, which is crude at 10²¹ per cm³. Phonon drag and polarons are left out, and whether the crystal can be so doped or so heated isn't calculated.", "The remaining notes are on the crystal's structure and ground state.", "r²SCAN+rVV10 puts Cu's and Ag's filled d levels too high, so such a compound's gap is typically 0.6 to 1.1 eV too narrow, and can close.", "With spin–orbit coupling a gap in r²SCAN+rVV10 is usually too narrow, so it needn't be nearer the real one than the gap without."], "values": {"net_doping_per_cm3": [1e+18, 1e+19, 1e+20, 1e+21], "seebeck_coefficient_microvolt_per_K": {"300 K": [-402, -212, -68, null], "600 K": [-493, -298, -125, null], "900 K": [-545, -352, -168, null]}, "seebeck_coefficient_with_scattering_by_density_of_states_microvolt_per_K": {"300 K": [-356, -170, -42, null], "600 K": [-444, -249, -83, null], "900 K": [-492, -297, -117, null]}, "seebeck_coefficient_by_axis_microvolt_per_K": {"a": {"300 K": [-402, -212, -69, null], "600 K": [-495, -300, -128, null], "900 K": [-550, -356, -175, null]}, "b": {"300 K": [-404, -213, -68, null], "600 K": [-493, -297, -121, null], "900 K": [-539, -346, -159, null]}, "c": {"300 K": [-399, -209, -66, null], "600 K": [-489, -294, -120, null], "900 K": [-539, -345, -162, null]}}, "conductivity_over_relaxation_time_1e18_per_ohm_m_s": {"300 K": [0.062, 0.61, 5.9, null], "600 K": [0.06, 0.59, 5.7, null], "900 K": [0.057, 0.57, 5.5, null]}, "conductivity_over_relaxation_time_by_axis_1e18_per_ohm_m_s": {"a": {"300 K": [0.099, 0.99, 9.5, null], "600 K": [0.096, 0.96, 9.3, null], "900 K": [0.094, 0.93, 9.1, null]}, "b": {"300 K": [0.05, 0.5, 4.8, null], "600 K": [0.048, 0.48, 4.6, null], "900 K": [0.046, 0.46, 4.3, null]}, "c": {"300 K": [0.036, 0.36, 3.3, null], "600 K": [0.034, 0.34, 3.2, null], "900 K": [0.032, 0.32, 3.0, null]}}, "undoped_seebeck_coefficient_microvolt_per_K": {"600 K": -89, "900 K": -83}, "undoped_seebeck_coefficient_with_scattering_by_density_of_states_microvolt_per_K": {"600 K": -180, "900 K": -238}, "undoped_seebeck_coefficient_by_axis_microvolt_per_K": {"a": {"600 K": -158, "900 K": -141}, "b": {"600 K": 0, "900 K": 24}, "c": {"600 K": null, "900 K": -96}}, "undoped_conductivity_over_relaxation_time_1e18_per_ohm_m_s": {"600 K": 6.8e-05, "900 K": 0.0047}, "undoped_conductivity_over_relaxation_time_by_axis_1e18_per_ohm_m_s": {"a": {"600 K": 0.0001, "900 K": 0.0072}, "b": {"600 K": 5.9e-05, "900 K": 0.0042}, "c": {"600 K": 4.1e-05, "900 K": 0.0026}}, "undoped_carriers_of_each_sign_per_cm3": {"600 K": 630000000000000.0, "900 K": 4.6e+16}, "fermi_level_above_the_conduction_band_bottom_eV": {"300 K": [-0.06, 0.01, 0.15, null], "600 K": [-0.17, -0.04, 0.14, null], "900 K": [-0.3, -0.12, 0.11, null]}, "conductivity_mass_in_electron_masses": {"300 K": [0.46, 0.46, 0.48, null], "600 K": [0.47, 0.47, 0.49, null], "900 K": [0.49, 0.49, 0.51, null]}, "seebeck_mass_in_electron_masses": {"300 K": [0.49, 0.49, 0.5, null], "600 K": [0.5, 0.5, 0.51, null], "900 K": [0.51, 0.51, 0.52, null]}, "highest_power_factor_over_relaxation_time_1e10_W_per_m_K2_s": {"300 K": 3.2, "600 K": 8.9, "900 K": 16}, "doping_at_that_power_factor_per_cm3": {"300 K": 3e+19, "600 K": 9e+19, "900 K": 2e+20}, "seebeck_coefficient_at_that_power_factor_microvolt_per_K": {"300 K": -129, "600 K": -132, "900 K": -133}, "gap_of_these_bands_eV": 1.1}, "structure": {"cell": {"a": 4.257, "b": 14.279, "c": 10.74}, "sites": [["Sr", "4c", 0, 0.2684, 0.25], ["Y", "4a", 0, 0, 0], ["Cu", "4c", 0, 0.5256, 0.25], ["Te", "8f", 0, 0.3551, 0.5647], ["Se", "4c", 0, 0.9302, 0.25]], "relaxed_in": "r²SCAN+rVV10", "starting_structure": "a calculated one from the Open Quantum Materials Database"}, "ground_state": {"method": "r²SCAN+rVV10", "program": "dft", "energy_above_hull_meV_per_atom": 8, "magnetic_order": "none"}, "notes_on_the_results": {"notes": ["The bands are r²SCAN's, corrected by a fit to HSE06's own levels at 36 k-points. Near the edges the fit misses a point that is left out of it by about 7 meV, on average.", "The bands have a gap of 1.10 eV, against a gap of 0.75 eV in r²SCAN with spin–orbit coupling.", "Within 0.3 eV of their bottom, the conduction bands have minima at the zone-boundary point k = (0, 1, 0) (one valley). Here k is in the reciprocal axes of the conventional cell. Valleys with a barrier of under 15 meV between them count as one. Where two bands cross, the interpolation can make the crossing look like a valley.", "The sums count the calculated bands' states within 1.2 eV of the band edges, with BoltzTraP2's limit on the Fermi function's argument (fd._FD_XMAX) set to 60. For the second set, our script finds the mean squared velocity at each energy in bins of 0.005 meV, on up to eight randomly shifted k-meshes.", "BoltzTraP2 interpolated the bands from 339 k-points that symmetry leaves distinct, and misses further points near the edges by about 1 meV. The crystal's lattice planes lie up to 10.7 Å apart, so each k-point near a band edge was put on a line of 12 across the zone, at right angles to those planes. As a check, the sums were repeated with lines of half as many, and with a Fourier series that is smoother from one line to the next, each time with other random shifts. That changes the given tables of Seebeck coefficients and conductivities by 4% or less, with a coefficient's size taken as at least 86 μV/K and at most 500. Any that it changes by over 5%, or doesn't give, is null, as is an axis's coefficient wherever its conductivity is. So is any mass or power factor that rests on one, or itself changes by over 10%, or whose best doping isn't settled.", "The undoped values hang on the gap, and the coefficient above all on the assumption that electrons and holes have the same relaxation time. At 600 and 900 K they hold only for a perfect crystal, since a real one's defects can outnumber so few carriers. At 300 K so few carriers cross the gap that they aren't given.", "A Seebeck coefficient is also null where the Fermi level would lie over 0.5 eV beyond the gap, which wasn't calculated."]}, "run_times": {"this_property": ["r²SCAN single point, 2 runs (12 atoms): 12 s (48 k-points) and 23 s (144 k-points) on 4 vCPUs (AMD EPYC).", "r²SCAN single point with band energies (12 atoms, 80 k-points, bands at 99 k-points): 15 s on 16 vCPUs (AMD EPYC).", "r²SCAN single point with band energies (12 atoms, 80 k-points, bands at 8 k-points): 18 s on 4 vCPUs (AMD EPYC).", "r²SCAN+SOC single point with band energies, 5 runs (12 atoms, 81 k-points): from 24 s (bands at 6 k-points) to 84 s (bands at 83 k-points) on 16 vCPUs (Intel Xeon), summing to 4.0 min.", "Gaussian-process model of a hybrid's correction to the bands, 3 runs: 1 s each on 4 vCPUs (Intel Xeon), summing to 3 s.", "HSE06+SOC single point with band energies, 3 runs (12 atoms, 12 k-points, light settings): from 69 s to 1.9 min (both of those: bands at 9 k-points) on 32 vCPUs (Intel Xeon), summing to 4.7 min.", "r²SCAN+SOC single point with band energies, 2 runs (12 atoms, 81 k-points, bands at 88 k-points): 1.9 to 2.0 min each on 16 vCPUs (Intel Xeon).", "BoltzTraP2, band interpolation and Boltzmann transport, 3 runs (12 atoms, 6 bands): from 7 s to 9 s (both of those: 339 irreducible k-points) on 4 vCPUs (AMD EPYC), summing to 25 s.", "BoltzTraP2, band interpolation and search for valleys (12 atoms, 6 bands, 169 irreducible k-points): 4 s on 4 vCPUs (AMD EPYC).", "Together these used 4.8 vCPU-hours."]}}